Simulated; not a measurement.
{"formula": "Tl2LaCeS4", "space_group": "P2/m", "property": "band gap", "method": {"name": "HSE06, without phonons or spin–orbit coupling", "program": "dft", "known_error": "We have no test on such magnets, and in our tests on 44 magnetic insulators of 3d metals HSE06 missed the measured gap by 0.7 eV on average."}, "notes": ["The least direct gap is taken within one spin.", "Spin–orbit coupling, which is left out, splits a partly filled f shell, and may change this gap markedly.", "Coordinates of k are in the reciprocal axes of the conventional cell.", "The remaining notes are on the crystal's structure and ground state.", "r²SCAN leaves the 4f electron of trivalent Ce at the Fermi level, which can make an insulator a metal. A partly filled 4f shell has several states in r²SCAN, and a calculation can end in one that is up to 0.1 eV per atom above the lowest.", "r²SCAN+rVV10 can choose the wrong magnetic order, or give one to a crystal that really has none."], "caution": "The crystal's structure or ground state is in some doubt; see the notes after the results.", "structure": {"cell": {"a": 7.32, "b": 4.226, "c": 7.761, "beta": 108.33}, "sites": [["Tl", "1a", 0, 0, 0], ["Tl", "1e", 0.5, 0.5, 0], ["La", "1f", 0, 0.5, 0.5], ["Ce", "1g", 0.5, 0, 0.5], ["S", "2m", 0.2387, 0, 0.7079], ["S", "2n", 0.267, 0.5, 0.293]], "relaxed_in": "r²SCAN+rVV10", "starting_structure": "a calculated one from the Alexandria database"}, "values": {"band_gap_eV": 2.53, "gap_type": "between opposite spins", "valence_top_at": "zone-boundary point k = (0, 0, 0.5)", "conduction_bottom_at": "zone-boundary point k = (0.5, 0.5, −0.5)", "least_direct_gap_eV": 2.68, "least_direct_gap_at": "zone-boundary point k = (0, 0, 0.5)", "band_gap_with_spin_orbit_eV": null}, "ground_state": {"method": "r²SCAN+rVV10", "program": "dft", "energy_above_hull_meV_per_atom": 5, "band_gap_eV": 0.84, "band_gap_with_spin_orbit_eV": 0.75, "magnetic_order": "ferromagnetic", "kind_of_order_is_decided_in_this_method": false}, "notes_on_the_results": {"notes": ["The valence top is in the minority spin, and the conduction bottom in the other.", "HSE06 with spin–orbit coupling isn't set up here for magnets. The change that the coupling makes in r²SCAN+rVV10 would leave a gap of 2.44 eV, but what it does to this partly filled shell there needn't hold in HSE06.", "The remaining notes are on the crystal's structure and ground state.", "The magnetic order is undecided, since the lowest states are too close to rank with confidence."]}, "run_times": {"this_property": ["HSE06 single point with band energies (8 atoms, 45 k-points, bands at 9 k-points, spin-polarised): 4.7 min on 16 vCPUs (Intel Xeon)."]}}